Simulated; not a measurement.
{"fragment": "SiH3", "formula": "SiH3", "covered_by": "CH3*, 14 in the cell, or 8.8 a nm²", "face": "MnP-type RhSi(011)", "about": "Part of a network of reactions for the thermal atomic layer deposition of RhSi on itself. The slab was cut from the crystal at rev-vdW-DF2's lattice (a = 5.570, b = 3.107, c = 6.393 Å), and is 7.0 Å thick, with its lowest 50% of atoms held and Si outermost. In rev-vdW-DF2 it had the lowest surface energy of 38 endings of 9 low-index faces that aren't polar, each in its smallest cell, at chemical potentials midway between those of the film's equilibria with its two neighbouring solids. In rev-vdW-DF2's tests of this slab with Cl, CO and an adatom, a finer k-mesh than the energies' moved an energy of adsorption by up to 0.02 eV (1.2%), and more held layers by 0.05 eV (3.8%), where the percentages are of those energies' mean size. The film is taken to be this form of the crystal, though it may grow in another, or be amorphous.", "method": "Plane-wave PAW DFT in our DFT code. rev-vdW-DF2 made the structures and vibrations, from starts that learned potentials proposed, and r²SCAN+rVV10, optB88-vdW and RPBE are single points on those structures. optB88-vdW is close kin to rev-vdW-DF2, so their agreement shows little. RPBE has no dispersion, so it binds large fragments too weakly, to the slab and to each other. A star marks what is adsorbed. Energies are electronic, with no zero-point energy unless they say so. PET-MAD ran with D3 dispersion. The slab is Rh48Si48, with its lowest 48 atoms held, in a cell of 1.58 nm² by 22.5 Å, with a dipole correction. Its k-mesh is 2×2 shifted for structures and 2×2 shifted for energies, which are extrapolated from a Gaussian smearing of 0.2 eV. Each energy had a search for lower electronic states. rev-vdW-DF2's also tested for a magnet, and the other methods have spin only where it found one. In a bond or a structure the slab's atoms are marked (s) and the layer's (l), and z is from the slab's highest atom under the layer alone. Atoms count as bonded within 1.22 times the sum of their covalent radii plus 0.1 Å, and hollows of different stacking aren't told apart. Wavenumbers are with the slab held still, so by the reduced mass the stretch of a bond to one of its atoms is too low, by up to about half where that atom is much the lighter. The layer is held still too, so the stretch of a heavy atom's bond to one of its light atoms can be several times too low. The layer's copies are spectators, and whatever the equation names is added to them. Every structure has that same count, which stay whole on the slab but are arranged anew, and its energy is taken against the layer alone, as its own search arranged it, which needn't be the lowest way. What is added can squeeze the spectators into the rest of a small cell, which can cost more than on a wide face at this coverage. Only a metal atom that is added, bare or in a complex, may bond to spectators, and not if one of its ligands is their like. Any other bond to one counts as another species, and so as another step. Whether such a layer would form, or last at a process's temperature, isn't tested here.", "the_layer_alone_in_rev-vdW-DF2": {"copies_by_their_bonds": {"C to 1 Si": 8, "C to 1 Rh": 4, "C to 2 Rh; H to 1 Rh": 1, "C to 2 Rh": 1}}, "known_errors": ["Against 9 binding energies of H, O and small molecules on Ru, Rh and Ir, derived from measurements, the mean absolute error was 0.33 eV (29% of the mean size) in rev-vdW-DF2, 0.49 (43%) in r²SCAN+rVV10, 0.33 (29%) in optB88-vdW and 0.29 (25%) in RPBE. In rev-vdW-DF2, all of them were too strong. RPBE's error is mostly that of NH₃ and two alkanes, which it binds too weakly or not at all. In rev-vdW-DF2, 7 differences between them of over 0.2 eV (0.61 on average) were 25% off, and 100% had the right sign. So rev-vdW-DF2 missed our pass mark (0.2 eV and 25%, with differences under 50% off and 85% right in sign). Trends between faces are barely tested. No measured case had a halogen, a precursor or a large ligand, or was on Mo or a compound.", "That check is of clean faces. Among spectators only two values were checked, water's binding among O on Ru and CO's barrier to burning among O on Rh (with 0.44 of a layer, against the measured 0.5), and the mean absolute error was 0.18 eV (20% of the mean size) in rev-vdW-DF2, 0.33 (37%) in r²SCAN+rVV10, 0.18 (21%) in optB88-vdW and 0.27 (30%) in RPBE. These are too few for a pass.", "A lower arrangement may exist. A fragment that is no step's reactant has seldom had such a start.", "Of 161 random states and tops on covered faces, a search twice as long from another seed found one lower by over 0.1 eV for 29 (18%), by 1.12 eV at most, and only a higher one for 25. It found one for 1 of the 2 that had none.", "In 14 random cases with no spin in the narrower cells, VASP's r²SCAN+rVV10 gave the saddles' heights over their two ends within 0.008 eV of this program's on average (1.0% of their mean size), and 0.04 eV at worst."], "search": "The learned potential PET-MAD relaxed 64 starts, and then 48 changes to the lowest. Some were set aside, as a spectator rose out of contact with the slab (8 starts); it broke up (1 start). Another learned potential relaxed the lowest again. DFT relaxed 5 of the proposed structures.", "reaction": "SiH4(g) → SiH3* + 0.5 H2(g)", "its_energy_eV": {"covered": {"rev-vdW-DF2": -0.65, "r²SCAN+rVV10": -0.81, "optB88-vdW": -0.43, "RPBE": 0.44, "range": "1.25 eV, 215% of their mean size (0.38 eV without RPBE)", "signs": "differ, but only by RPBE's"}, "clean": {"rev-vdW-DF2": -1.14, "r²SCAN+rVV10": -1.26, "optB88-vdW": -1.03, "RPBE": -0.59}}, "rise_from_the_clean_face_eV": {"rev-vdW-DF2": 0.49, "r²SCAN+rVV10": 0.44, "optB88-vdW": 0.6, "RPBE": 1.02, "range": "0.58 eV, 91% of their mean size (0.16 eV without RPBE)", "signs": "agree"}, "in_rev-vdW-DF2": {"bonded": "Si to 2 Rh; H to 1 Rh", "bonded_on_the_clean_face": "Si to 2 Rh; H to 1 Rh", "bonds_to_the_slab_Å": {"Si1–Rh(s)": [2.33, 2.47], "H4–Rh(s)": [1.72]}, "own_bonds_Å": {"Si1–H2": 1.5, "Si1–H3": 1.49, "Si1–H4": 1.69}, "bader_charge_e": 0.29, "bader_charges_e": {"Si1": 2.01, "H2": -0.65, "H3": -0.64, "H4": -0.43}, "work_function_eV": {"the_layer_alone": 4.28, "with_it": 4.24}, "wavenumbers_cm-1": "172 239 327 494 551 615 742 952 1182 1574 2124 2144", "to_the_nearest_spectators_Å": ["Si1–H(l) 2.57", "H4–C(l) 2.60", "Si1–H(l) 2.86"], "structure_Å": "Si1 0.00 0.00 0.96; H2 0.97 1.03 1.45; H3 -0.72 -0.40 2.21; H4 0.71 -1.54 0.94; Rh(s) -1.04 0.50 -1.06; Rh(s) 1.03 -1.46 -0.75; H(l) -1.59 1.59 2.22; C(l) 1.61 -3.76 1.95; H(l) -1.17 -2.59 1.28"}, "doubts": ["Some of these results are doubtful; see the notes after them."], "notes_on_the_results": {"doubts": ["In rev-vdW-DF2 1 of 5 starts of SiH3* on the clean face didn't stay as they were. The lowest of those became SiH2* + H*, 0.12 eV below the given state, which may be short-lived."]}, "run_times": ["a search for a fragment's layers with the learned potential PET-MAD (176 atoms): 6,219 s on 16 vCPUs (AMD EPYC).", "anneals by molecular dynamics, and relaxations with a learned potential, and not DFT (152 atoms): 90 s on one shared H100.", "relaxations with a learned potential, and not DFT, 2 runs (152 to 156 atoms): 1 s each on one shared H100.", "rev-vdW-DF2 relaxation of a slab in our DFT code, 10 runs (152 to 156 atoms): 124 to 366 s each on 16 vCPUs (AMD EPYC, Intel Xeon).", "rev-vdW-DF2 single point on a slab in our DFT code, with a search for lower electronic states, 3 runs (152 to 156 atoms): 75 to 348 s each on 16 vCPUs (AMD EPYC, Intel Xeon).", "a search for a fragment's poses with the learned potential PET-MAD (100 atoms): 201 s on 16 vCPUs (Intel Xeon).", "a search for a fragment's poses among spectators with the learned potential PET-MAD (156 atoms): 789 s on 16 vCPUs (AMD EPYC).", "r²SCAN+rVV10 single point on a slab in our DFT code, with a search for lower electronic states, 2 runs (152 to 156 atoms): 194 to 564 s each on 16 vCPUs (AMD EPYC, Intel Xeon).", "optB88-vdW single point on a slab in our DFT code, with a search for lower electronic states, 2 runs (152 to 156 atoms): 37 to 62 s each on 16 vCPUs (AMD EPYC, Intel Xeon).", "RPBE single point on a slab in our DFT code, with a search for lower electronic states, 2 runs (152 to 156 atoms): 30 to 50 s each on 16 vCPUs (AMD EPYC, Intel Xeon).", "rev-vdW-DF2 force constants of an adsorbate by finite differences in our DFT code (156 atoms): 639 s on 16 vCPUs (Intel Xeon)."]}